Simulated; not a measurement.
{"formula": "TiGe2O6", "space_group": "C2/c", "property": "point defect", "of": {"defect": "Ge on Ti's site"}, "method": {"name": "HSE06 supercell at one k-point, with the atoms held where r²SCAN left them after a search in PBEsol, and corrected for its size", "program": "VASP 6.6.1, with our DFT code for the band gap and the permittivities, and pydefect 0.10.1 for the correction", "known_error": "This sort of defect wasn't checked systematically, but donors' levels deeper than 0.1 eV were 0.3 eV from measured ones on average, and anion vacancies' 0.5 eV; it binds localised holes less deeply than our study in r²SCAN, by up to 2 eV in the widest gaps."}, "notes": ["Charges from +2 to −2 were calculated, in a supercell of 72 atoms whose images lie 10.0 Å apart. There, at one mean-value k-point, away from Γ, VASP relaxed 18 defect structures with PBEsol, and then, with r²SCAN, the best at each charge that the defect held. A relaxation stops, often at its first step in the second functional, once it is predicted to gain under 4 meV more in the first or 8 meV in the second, and that gain is counted. One that runs out of steps may have up to 50 meV left. The size correction (after Kumagai and Oba) uses a static permittivity of 9.3 to 13.0 by axis.", "An electron that might trap itself beside it wasn't sought.", "The remaining notes are on the crystal's structure and ground state.", "In a wide-gap oxide of Ti, V, Nb, Ta, Mo or W, the gap in r²SCAN is typically 0 to 15% below the measured edge of absorption, by our tests."], "caution": "Some of these results are doubtful; see the notes after them.", "structure": {"cell": {"a": 9.968, "b": 8.89, "c": 5.554, "beta": 109.84}, "sites": [["Ti", "4e", 0, 0.1019, 0.25], ["Ge", "8f", 0.2049, 0.4139, 0.2571], ["O", "8f", 0.1075, 0.0681, 0.6252], ["O", "8f", 0.1346, 0.4768, 0.9442], ["O", "8f", 0.1418, 0.23, 0.2448]], "relaxed_in": "r²SCAN", "starting_structure": "a calculated one from the Alexandria database"}, "values": {"stable_charges": null, "transition_levels": null}, "ground_state": {"method": "r²SCAN", "program": "our DFT code", "energy_above_hull_meV_per_atom": 51, "magnetic_order": "none"}, "notes_on_the_results": {"notes": ["VASP then ran HSE06 on four of the defect's structures and on the perfect cell, with the atoms held. Those are the states that were stable in r²SCAN or might become so, and the hybrid hasn't tested any other charge. The valence-band top is the perfect cell's highest level, moved by r²SCAN's step from its k-point to the true top, and the gap of 5.1 eV is HSE06's by our DFT code.", "Its levels in HSE06 aren't settled, since the study in r²SCAN, with self-interaction taken out, traps a hole on it, and the hybrid binds it less than that study does, and by under 0.6 eV if at all, on a structure from that study.", "Counting from the valence-band top, the study from r²SCAN's energies, in the same gap, has (+1/0) at 0.99 eV; (0/−2) unsettled at 5.02 eV. That study's energy at a charge of +1 isn't plain r²SCAN's, whose self-interaction tends to spread a carrier. The trapped hole's energy is taken from its orbital, as calculated in the same structure without that carrier. Not all of that study's levels are settled.", "These further numbers aren't settled. By HSE06's own states, at +2, +1, 0 and −2, the metastable (+1/0) lies 0.50 eV above the valence-band top, (+2/0) lies 0.53 eV above the valence-band top and (0/−2) lies 0.02 eV below the conduction-band bottom."]}, "run_times": {"this_property": ["Our DFT code, r²SCAN single point (18 atoms, 36 k-points): 8 s on 4 vCPUs (AMD EPYC).", "Our DFT code, HSE06 single point with band energies (18 atoms, 30 k-points, bands at 3 k-points): 69 s on 16 vCPUs (AMD EPYC).", "Our DFT code, r²SCAN single point with band energies (18 atoms, 90 k-points, bands at 4 k-points): 14 s on 4 vCPUs (AMD EPYC).", "Our DFT code, r²SCAN DFPT Γ-point phonons, permittivity and Born charges with their ground state (18 atoms, 36 k-points, further k-points of its own for the field's response): 34 s on 16 vCPUs (AMD EPYC).", "pydefect, finite-size charge corrections, 24 runs: 1 to 5 s each on 4 vCPUs (AMD EPYC), summing to 62 s.", "Its runs, timed or not, include those on the perfect crystal, and the semilocal search for the defect's structures."]}}